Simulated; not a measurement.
{"formula": "Al2Si2O7", "space_group": "C2/c", "property": "electric field gradients and quadrupole couplings", "method": {"name": "r²SCAN", "program": "dft", "known_error": "In our tests on 74 crystals, 83 quadrupole couplings of various elements lay typically 10% from the measured ones, and within 25% four times in five, though small ones can be far off."}, "notes": ["The gradients are for atoms at rest. Vzz is the tensor's principal value of largest size. A coupling is the size of eQVzz/h, for the isotope's tabulated quadrupole moment Q (Stone, IAEA, INDC(NDS)-0833, 2021). A site's number counts its element's sites in the structure's order.", "The remaining notes are on the crystal's structure and ground state.", "The gap in r²SCAN is typically 20 to 30% too narrow, by our tests."], "caution": "Some of these results are doubtful; see the notes after them.", "values": {"sites": {"Al": {"Vzz_1e21_V_per_m2": -2.6, "asymmetry": 0.4, "Vzz_axis": "towards a neighbouring O", "isotope": "27Al", "quadrupole_coupling_size_MHz": 9.23, "highest_NQR_line_MHz": 2.69}, "Si": {"Vzz_1e21_V_per_m2": -1.98, "asymmetry": 0.47}, "O1": {"Vzz_1e21_V_per_m2": 9.23, "asymmetry": 0.26, "isotope": "17O", "quadrupole_coupling_size_MHz": 5.71, "highest_NQR_line_MHz": 1.69}, "O2": {"Vzz_1e21_V_per_m2": -6.34, "asymmetry": 0.9, "isotope": "17O", "quadrupole_coupling_size_MHz": 3.92, "highest_NQR_line_MHz": 1.05}, "O3": {"Vzz_1e21_V_per_m2": 7.31, "asymmetry": 0.34, "isotope": "17O", "quadrupole_coupling_size_MHz": 4.53, "highest_NQR_line_MHz": 1.33}, "O4": {"Vzz_1e21_V_per_m2": 5.83, "asymmetry": 0.94, "isotope": "17O", "quadrupole_coupling_size_MHz": 3.61, "highest_NQR_line_MHz": 0.965}}}, "structure": {"cell": {"a": 6.91, "b": 7.656, "c": 9.4, "beta": 111.5}, "sites": [["Al", "8f", 0.1753, 0.0743, 0.4782], ["Si", "8f", 0.2386, 0.2533, 0.7953], ["O", "4e", 0, 0.6817, 0.25], ["O", "8f", 0.1078, 0.0901, 0.1055], ["O", "8f", 0.2144, 0.4209, 0.106], ["O", "8f", 0.2192, 0.2685, 0.366]], "relaxed_in": "r²SCAN", "starting_structure": "a calculated one from the Materials Project"}, "ground_state": {"method": "r²SCAN", "program": "dft", "energy_above_hull_meV_per_atom": 8, "magnetic_order": "none"}, "notes_on_the_results": {"notes": ["By Löwdin's projections, Al's p orbital along the axis of Vzz holds 0.41 electrons, and the two across it 0.38 each on average. These counts move charge from anions to cations, so they compare only between sites with like neighbours, and to about 0.03 electron. In our tests an imbalance of under 0.2 electron followed the gradient poorly.", "Where the asymmetry is near 1, Vzz's sign and axis say little."]}, "run_times": {"this_property": ["r²SCAN single point with electric field gradients (22 atoms, 180 k-points): 5 s on 16 vCPUs (AMD EPYC).", "r²SCAN single point (22 atoms, 180 k-points): 7 s on 16 vCPUs (AMD EPYC).", "Together these used 3.2 vCPU-minutes."]}}